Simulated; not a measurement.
{"formula": "BaLa2Ti3O10", "space_group": "Cmcm", "property": "Bader charges", "method": {"name": "r²SCAN, with Bader's analysis of the density", "program": "our DFT code", "known_error": "In our tests on over 100 crystals, our DFT code's and VASP's mean charges of an element differed by 0.01 e in the median, and by about 0.3 e at most, in perchlorates, where our DFT code's match a calculation with all the electrons."}, "notes": ["Sites are numbered by element in the order of the structure's list, and are given only where an element's atoms differ by 0.05 e or more.", "A Bader charge is not an oxidation state: in a salt it's usually smaller, and in an alloy it also counts how the atoms share the space.", "Our own script averages the atoms' charges, and gives any maximum of the density on a bond between two like atoms of a non-metal or metalloid to those atoms.", "The remaining notes are on the crystal's structure and ground state.", "The gap in r²SCAN is typically 20 to 30% too narrow, by our tests."], "structure": {"cell": {"a": 3.914, "b": 28.37, "c": 7.679}, "sites": [["Ba", "4c", 0, 0.2589, 0.25], ["La", "4c", 0, 0.4266, 0.25], ["La", "4c", 0, 0.579, 0.25], ["Ti", "4a", 0, 0, 0], ["Ti", "8f", 0, 0.1473, 0.5039], ["O", "4b", 0, 0.5, 0], ["O", "4c", 0, 0.1456, 0.25], ["O", "4c", 0, 0.875, 0.25], ["O", "4c", 0, 0.9865, 0.25], ["O", "8f", 0, 0.0669, 0.0424], ["O", "8f", 0, 0.2081, 0.5433], ["O", "8f", 0, 0.367, 0.0064]], "relaxed_in": "r²SCAN", "starting_structure": "a calculated one from the Materials Project"}, "values": {"mean_charges_e": {"Ba": 1.64, "La": 2.17, "Ti": 2.31, "O": -1.29}, "charges_of_unlike_sites_e": {"O1": -1.32, "O2": -1.29, "O3": -1.3, "O4": -1.31, "O5": -1.33, "O6": -1.21, "O7": -1.3}, "mean_basin_volumes_Å3": {"Ba": 25.0, "La": 17.2, "Ti": 6.9, "O": 13.3}}, "ground_state": {"method": "r²SCAN", "program": "our DFT code", "energy_above_hull_meV_per_atom": 0, "magnetic_order": "none"}, "notes_on_the_results": {"notes": ["The remaining notes are on the crystal's structure and ground state.", "The crystal's relaxation began in space group Cmc2_1 with 32 atoms in the primitive cell, and ended within 0.03 Å of the higher symmetry of space group Cmcm."]}, "run_times": {"this_property": ["Our DFT code, r²SCAN single point with Bader charges (32 atoms, 120 k-points): 56 s on 16 vCPUs (AMD EPYC)."]}}